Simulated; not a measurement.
{"formula": "LaCePd6", "space_group": "P4/mmm", "property": "Bader charges", "method": {"name": "r²SCAN, with Bader's analysis of the density", "program": "our DFT code", "known_error": "In our tests on over 100 crystals, our DFT code's and VASP's mean charges of an element differed by 0.01 e in the median, and by about 0.3 e at most, in perchlorates, where our DFT code's match a calculation with all the electrons."}, "notes": ["Sites are numbered by element in the order of the structure's list, and are given only where an element's atoms differ by 0.05 e or more.", "A Bader charge is not an oxidation state: in a salt it's usually smaller, and in an alloy it also counts how the atoms share the space.", "Our own script averages the atoms' charges, and gives any maximum of the density on a bond between two like atoms of a non-metal or metalloid to those atoms.", "Electrons between the atoms, as in an electride, count as an atom's unless the density has a maximum there.", "The remaining notes are on the crystal's structure and ground state.", "r²SCAN leaves the 4f electron of trivalent Ce at the Fermi level, which can make an insulator a metal. A partly filled 4f shell has several states in r²SCAN, and a calculation can end in one that is up to 0.1 eV per atom above the lowest."], "caution": "The crystal's structure or ground state is in some doubt; see the notes after the results.", "values": {"mean_charges_e": {"La": 1.47, "Ce": 1.5, "Pd": -0.49}, "charges_of_unlike_sites_e": {"Pd1": -0.52, "Pd2": -0.47, "Pd3": -0.49}, "mean_basin_volumes_Å3": {"La": 18.2, "Ce": 17.0, "Pd": 18.3}}, "structure": {"cell": {"a": 4.171, "c": 8.331}, "sites": [["La", "1a", 0, 0, 0], ["Ce", "1b", 0, 0, 0.5], ["Pd", "1c", 0.5, 0.5, 0], ["Pd", "1d", 0.5, 0.5, 0.5], ["Pd", "4i", 0, 0.5, 0.2572]], "relaxed_in": "r²SCAN", "starting_structure": "a calculated one from the Materials Project"}, "ground_state": {"method": "r²SCAN", "program": "our DFT code", "energy_above_hull_meV_per_atom": 0, "magnetic_order": "antiferromagnetic"}, "notes_on_the_results": {"notes": ["The remaining notes are on the crystal's structure and ground state.", "Only some starts reach its moments, and DFT often gives such a metal moments that the real one lacks, so this one's may not be real."]}, "run_times": {"this_property": ["Our DFT code, r²SCAN single point with Bader charges (16 atoms, 288 k-points, spin-polarised): 11 min on 16 vCPUs (Intel Xeon)."]}}